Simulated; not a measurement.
{"formula": "Y4SiTe2Se", "space_group": "P2/m", "property": "relaxed structure and formation energy", "method": {"name": "r²SCAN+rVV10", "program": "dft"}, "notes": ["A learned potential took the relaxation's first steps, and DFT finished it. No distortion of lower symmetry was looked for, except any that an order of spins or orbitals brings, so the crystal may be unstable against one.", "The values with spin–orbit coupling rest on a further run, with no atom moved. All the others leave it out.", "The hull is built from a list of measured and predicted phases of these elements, in the same method. Most of those were relaxed by a learned potential and then loosely by DFT, which in a few left the potential's cell as it was.", "In our tests the cohesive energies of 22 transition metals missed by 0.4 eV per atom on average, and a compound carries its elements' errors in proportion.", "The states at the Fermi level are averaged over about 0.1 eV.", "A label such as Y1 counts that element's sites, in the structure's order.", "The formation energy is relative to hcp Y (ferromagnetic in r²SCAN+rVV10, unlike the real metal; the moments lower that metal by about 40 meV per Y atom), diamond Si, trigonal Te and trigonal Se.", "Our list of phases has no other structure of this formula, so none was compared."], "values": {"formation_energy_eV_per_atom": -1.621, "energy_above_hull_meV_per_atom": 0, "cohesive_energy_eV_per_atom": 5.36, "band_gap_eV": 0.0, "states_at_fermi_level_per_eV_per_atom": 0.36, "unenhanced_sommerfeld_coefficient_mJ_per_K2_per_mol_of_atoms": 0.85, "density_g_per_cm3": 5.58, "volume_Å3_per_atom": 26.71, "magnetic_order": "none", "formation_energy_with_spin_orbit_eV_per_atom": -1.616, "band_gap_with_spin_orbit_eV": 0.0, "states_at_fermi_level_with_spin_orbit_per_eV_per_atom": 0.36, "dimensions_of_bonding": 3, "is_polar": false, "nearest_neighbours_Å": {"Y–Si": 2.81, "Y–Se": 2.9, "Y–Te": 3.08}, "neighbours": {"Y1": "1 Si at 2.81 Å, 2 Se at 2.90 Å and 3 Te (2 at 3.09 and 1 at 3.18 Å)", "Y2": "2 Si at 2.84 Å, 1 Se at 2.92 Å and 3 Te (1 at 3.08 and 2 at 3.15 Å)", "Si": "6 Y (2 at 2.81 and 4 at 2.84 Å) [octahedron, angles 85 to 95°]", "Te1": "6 Y (2 at 3.08 and 4 at 3.09 Å)", "Te2": "6 Y (4 at 3.15 and 2 at 3.18 Å)", "Se": "6 Y (4 at 2.90 and 2 at 2.92 Å)"}, "shortest_distances_of_other_pairs_Å": {"Y–Y": 3.83}, "lowest_mixture_of_other_formulas": [{"formula": "Y3SiTe2", "space_group": "Fddd", "share_of_atoms": 0.469, "formation_energy_eV_per_atom": -1.46, "structure_is_by_analogy": true}, {"formula": "Y6SiTe3Se2", "space_group": "C2/m", "share_of_atoms": 0.375, "formation_energy_eV_per_atom": -1.702, "structure_is_from": "Alexandria"}, {"formula": "Y5SiSe4", "space_group": "I4/m", "share_of_atoms": 0.156, "formation_energy_eV_per_atom": -1.905, "structure_is_from": "Alexandria"}], "energy_above_that_mixture_meV_per_atom": -1}, "structure": {"cell": {"a": 7.254, "b": 4.186, "c": 7.441, "beta": 108.98}, "sites": [["Y", "2m", 0.2493, 0, 0.7802], ["Y", "2n", 0.2308, 0.5, 0.2183], ["Si", "1a", 0, 0, 0], ["Te", "1f", 0, 0.5, 0.5], ["Te", "1g", 0.5, 0, 0.5], ["Se", "1e", 0.5, 0.5, 0]], "relaxed_in": "r²SCAN+rVV10", "before_relaxation": {"source": "a calculated one from the Alexandria database", "space_group": "P2/m", "cell": {"a": 7.282, "b": 4.207, "c": 7.493, "beta": 108.98}, "sites": [["Y", "2m", 0.2494, 0, 0.7813], ["Y", "2n", 0.2302, 0.5, 0.2174], ["Si", "1a", 0, 0, 0], ["Te", "1f", 0, 0.5, 0.5], ["Te", "1g", 0.5, 0, 0.5], ["Se", "1e", 0.5, 0.5, 0]]}}, "notes_on_the_results": {"notes": ["Through its 3 Te and 2 Se, Y1 shares edges with 8 Y, and corners with 9 Y (Y–Se/Te–Y 82 to 180°). Through its 3 Te and 1 Se, Y2 shares edges with 5 Y, and corners with 10 Y (Y–Se/Te–Y 82 to 180°). That count leaves out Si.", "The relaxed crystal is itself among the listed phases, one from Alexandria.", "No lower state came from starting with parallel spins."], "on_the_method": {"known_error": "On compounds with a large volume per atom in our tests, it missed measured formation enthalpies by 0.06 eV per atom and volumes by 1.7% on average. Its competing phases and elements may have used any of our builds. Put on one zero, their energies agreed within 0.13 meV per atom in nine of ten, but about one magnetic run in fifty ended in another state."}}, "run_times": {"relaxation_and_ground_state": ["The learned potential PET-MAD, first guess at the structure, which DFT may not use (8 atoms): 14 s on 4 vCPUs (AMD EPYC).", "r²SCAN+rVV10 single point, 2 runs (8 atoms): 11 s (144 k-points, light settings) and 22 s (48 k-points, spin-polarised) on 4 vCPUs (AMD EPYC).", "r²SCAN+rVV10 single point, 3 runs (8 atoms): from 7 s (144 k-points, spin-polarised, light settings) to 12 s (420 k-points) on 16 vCPUs (AMD EPYC), summing to 26 s.", "r²SCAN+rVV10 relaxation, 2 runs (8 atoms): 13 s (168 k-points, 5 steps) and 17 s (420 k-points, 4 steps) on 16 vCPUs (AMD EPYC).", "r²SCAN+rVV10 single point with band energies (8 atoms, 240 k-points, bands at 299 k-points): 12 s on 16 vCPUs (AMD EPYC).", "r²SCAN+rVV10 single point with density of states (8 atoms, 96 k-points, 768-point k-mesh for the density of states): 9 s on 16 vCPUs (AMD EPYC).", "r²SCAN+rVV10+SOC single point with density of states (8 atoms, 96 k-points, 768-point k-mesh for the density of states): 39 s on 16 vCPUs (AMD EPYC).", "Together these used 34 vCPU-minutes."]}}